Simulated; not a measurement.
{"material": "amorphous As₅Te₇₈S₁₁Se₆", "nominal_atomic_percent": {"As": 5.0, "S": 11.0, "Se": 6.0, "Te": 78.0}, "how_its_cells_were_made": "A learned potential (a NEP) cooled 6 melts of about 100 atoms (starting temperature 1200 K) at 0.7 K/ps, under 0.3 GPa, and another, PET-MAD, annealed them. VASP, in r²SCAN+rVV10 without spin, then relaxed each glass's atoms and volume at 0 K. The melts were cooled under a load, which was chosen to bring six trial glasses near their measured densities. So fast a quench leaves more disorder than a real glass has, and the composition may really crystallise or unmix.", "cell": "Number 2 of 6. One cell's values scatter about the glass's.", "atoms_in_the_cell": {"As": 6, "S": 11, "Se": 6, "Te": 79}, "structure": {"method": "A learned potential's quench, last relaxed in r²SCAN+rVV10 by our DFT code.", "cubic_cell_side_angstrom": 15.229, "positions_angstrom": {"As": [[12.79, 7.71, 7.42], [9.44, 8.12, 12.7], [8.43, 14.16, 5.77], [9.45, 4.57, 0.74], [0.37, 6.91, 9.29], [11.45, 4.38, 3.34]], "S": [[7.79, 12.02, 5.6], [0.44, 8.58, 7.86], [9.25, 4.79, 3.17], [9.91, 7.3, 10.71], [11.53, 3.24, 7.56], [13.35, 6.36, 9.15], [11.37, 3.49, 1.13], [1.54, 12.34, 9.14], [14.89, 13.12, 9.3], [5.36, 0.71, 6.99], [7.08, 15.06, 4.16]], "Se": [[2.94, 9.69, 13.65], [10.49, 13.98, 4.36], [6.86, 6.21, 6.96], [12.26, 6.64, 2.79], [7.95, 9.91, 11.96], [13.51, 6.2, 5.7]], "Te": [[10.98, 14.5, 9.95], [12.03, 13.33, 14.28], [8.81, 8.93, 1.86], [4.14, 8.17, 4.49], [14.91, 2.55, 6.24], [4.69, 12.35, 3.2], [4.65, 4.3, 12.79], [5.18, 12.46, 5.99], [9.44, 11.89, 11.21], [10.85, 7.04, 0.71], [0.69, 7.2, 5.48], [15.16, 2.6, 0.98], [7.38, 11.7, 2.5], [10.23, 6.95, 7.4], [11.34, 1.23, 13.41], [9.27, 14.85, 0.91], [14.27, 12.26, 13.11], [5.73, 11.53, 8.82], [4.11, 8.74, 7.7], [2.2, 6.64, 12.77], [2.26, 13.07, 5.44], [10.07, 3.74, 13.02], [6.22, 3.17, 9.77], [4.19, 10.65, 11.5], [5.92, 7.0, 11.4], [5.75, 3.25, 7.08], [10.72, 11.29, 0.67], [1.6, 5.1, 7.66], [9.32, 8.21, 4.54], [13.5, 11.53, 10.55], [1.1, 12.32, 1.14], [4.54, 15.04, 9.04], [0.58, 5.38, 3.18], [10.59, 3.32, 9.93], [1.41, 9.87, 2.37], [11.82, 9.33, 12.95], [2.45, 1.44, 0.56], [13.25, 0.37, 5.74], [5.04, 4.24, 0.35], [10.12, 10.47, 8.85], [7.04, 11.11, 15.0], [7.93, 13.44, 13.79], [6.33, 6.37, 4.48], [2.16, 1.38, 6.43], [11.04, 12.87, 7.73], [5.47, 15.05, 13.29], [13.87, 1.66, 12.53], [10.65, 10.6, 4.97], [13.25, 7.06, 12.35], [14.65, 14.47, 3.68], [1.09, 0.98, 9.73], [14.11, 5.49, 14.64], [4.98, 14.49, 1.07], [4.0, 6.45, 9.4], [13.04, 10.09, 1.46], [6.87, 8.89, 7.8], [2.61, 12.87, 11.3], [0.6, 8.94, 12.69], [1.39, 6.38, 0.42], [0.4, 4.5, 12.23], [13.29, 10.37, 4.26], [8.75, 1.17, 9.61], [7.69, 1.86, 13.06], [9.96, 4.41, 6.25], [8.06, 2.0, 4.2], [6.83, 13.81, 10.08], [3.2, 1.87, 3.86], [10.57, 1.0, 3.12], [3.16, 1.79, 13.07], [2.3, 3.52, 10.03], [3.21, 4.6, 3.88], [6.44, 6.58, 0.81], [13.76, 1.9, 9.7], [8.1, 5.49, 10.34], [4.29, 8.25, 1.55], [13.71, 0.24, 1.28], [3.49, 12.45, 15.03], [1.44, 10.52, 5.16], [7.57, 1.95, 0.61]]}}, "density": {"method": "The volume that VASP's r²SCAN+rVV10 gave after the learned potential's quench.", "known_error": "It was about 4% under the measured density in 32 chalcogenide glasses and films.", "g_per_cm3": 5.34}, "thermal_conductivity": {"method": "Calculated by the harmonic theory of Allen and Feldman, in r²SCAN+rVV10 without spin, by our plane-wave PAW DFT code. That relaxed the cell's atoms again at its volume, to 0.003 eV/Å, and found its force constants by perturbation theory, at 300 eV and Γ. They were interpolated to 4×4×4 wavevectors. The long-ranged forces of the Born charges are left out in this cell, and the levels there are smeared by 0.05 eV. A mode's diffusivity sums its couplings to the others by the heat flux, and we gave that sum's delta function a Gaussian's standard deviation of 0.27 meV, which is four spacings of the lower half of the modes. The modes have Bose–Einstein statistics, and the structure is frozen at every temperature. Anharmonicity, the long free paths of sound waves, any electrons' heat and a film's interfaces are left out.", "known_error": "It usually reads low, and it failed its check on changes. For about 35 chalcogenide glasses and films at room temperature, it gave a median of about 0.75 of the measured value, and 0.6 to 1.15 for eight in ten. Most bulk selenides read about 0.7, as did Ge₂Sb₂Te₅, the best-measured film, while one laboratory's films and two Te-rich glasses mostly read high. It followed the changes among bulk Ge–Ga–Se glasses, but among like tellurides it did worse than assuming none. Other temperatures are unchecked, and many such glasses soften or crystallise below 600 K.", "cautions": ["Some of these results are doubtful; see the notes after them."], "at_300_k_w_per_m_k": 0.137, "along_x_y_and_z_at_300_k_w_per_m_k": [0.128, 0.136, 0.147], "by_temperature_w_per_m_k": {"100 K": 0.13, "150 K": 0.134, "200 K": 0.136, "250 K": 0.137, "300 K": 0.137, "400 K": 0.137, "500 K": 0.138, "600 K": 0.138}, "notes_on_the_results": {"cautions": ["In this cell, some interpolated modes away from Γ are imaginary, and are left out.", "Its response to a field was very uneven, or off by over 10% by the program's estimate, so it was run again without the field."]}}, "run_times": ["r²SCAN+rVV10 relaxation, perturbation theory with a field and Allen–Feldman sums in our DFT code (102 atoms): 3,913 s on 16 vCPUs (AMD EPYC).", "r²SCAN+rVV10 relaxation, perturbation theory and Allen–Feldman sums in our DFT code (102 atoms): 3,384 s on 16 vCPUs (AMD EPYC)."]}